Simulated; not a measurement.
{"title": "CH₂F₂ breaking its C–F bond, on bare In₀.₅Ga₀.₅As(110)", "sort": "an etchant's dissociation", "process": "chemical etching, by neutral molecules or atoms in a vacuum, with no ions, light or solvent", "equation": "the surface + CH₂F₂(g) → CH₂F (on 1 As) + F (on 1 Ga)", "notation": "A star marks an atom that is bound to the rest of the solid, a dot a dangling bond, and (g) one molecule or atom in the gas.", "surface": "bare In₀.₅Ga₀.₅As(110).", "molecules": ["CH₂F₂, difluoromethane"], "series": [{"series": "A molecule breaks one of its bonds on a bare surface (the surface: bare In₀.₅Ga₀.₅As(110))", "what_changes": "the etchant", "here": "CH₂F₂"}, {"series": "A molecule breaks one of its bonds on a bare surface (the etchant: CH₂F₂)", "what_changes": "the surface and its site", "here": "bare In₀.₅Ga₀.₅As(110)"}], "method": {"slab": "The slab was cut from the bulk crystal, with 5 atomic layers and a bare, relaxed back. The lowest 2 are held. For this record DFT relaxed all but the 24 held atoms of the slab's 60 (Ga₁₅In₁₅As₃₀), in a periodic cell of 10.16 by 14.35 Å at 90° (1.46 nm²) that is 25 Å high. The cell's sides and the held atoms' places were set beforehand, with our DFT code, another plane-wave PAW code.", "dft": "Plane-wave PAW DFT in VASP 6.6.1, with a cutoff of 500 eV, a 2×2 mesh of k-points shifted from Γ by 0.5 and 0.5 of a step, Gaussian smearing of 0.01 eV and a dipole correction. Each gas is one molecule in a box, at the same cutoff. The PAW datasets are VASP's As_GW, As_d, C_GW_new, F_GW_new, Ga_d, H_GW and In_d, whose projectors are applied in real space on slabs. Of an element's two, the one with the d shell as valence is for its atoms in the bonds that the search named, those that leave, those bound to N, O or F before the step, and a gas's. Structures were converged on r²SCAN+rVV10's own forces, to 0.045 eV/Å unless a doubt says otherwise, by our optimiser, in which a learned potential only chooses the next point. Each energy is then a single point from a fresh start, with its total moment held at a whole number. Where a closed shell on a slab had orbitals that polarise easily, or a narrow gap, a start with opposed moments was tried too, and a triplet if that won, if the gap was narrow or, in r²SCAN+rVV10, if one atom had filled and empty levels close together. A molecule with a small gap was tried at other total moments. Other methods began from r²SCAN+rVV10's moments, and on a slab kept an open shell's total. The lowest state is given, and that search can miss a lower one. The values in HSE06-D3(BJ), rev-vdW-DF2 and RPBE are such single points on r²SCAN+rVV10's structures, and not those methods' own minima or saddles. RPBE has no dispersion term, so can put a state that dispersion binds, as it does a large adsorbed molecule, far too high. Short launches in RPBE start each run, seed its spins, and print the charges of r²SCAN+rVV10's orbitals, which they then hold still. Their energies and forces, of which VASP can warn, aren't used. HSE06's exact exchange is on VASP's coarser grid (PRECFOCK = Fast), which by an estimate puts about 1% of such cases off by 0.02 to 0.05 eV, or over 10% of a small value.", "search": "Paths were searched with the potential PET-MAD (PET-MAD-S 1.6, learned from r²SCAN without spin), with D3(BJ) added. From 12 choices of reacting atoms it relaxed 99 poses with the bonds half made, tried to climb from 16 of them to saddles, and drove the bonds from 10 other starts, and found 25 paths, repeats included. The choices were of these sorts: with only F drawn to In; with only F drawn to Ga; with F drawn to In and C to As; with F drawn to Ga and C to As; with F drawn to In and C to Ga; with F drawn to Ga and C to In. 6 of the lowest paths were then tried in DFT. The record gives one that runs downhill from the gas if there is one, and otherwise the lowest, preferring those without side reactions. Each saddle has a negative curvature in DFT, and was followed down on both sides. A lower path, or another reaction altogether, may exist. Any barrier between the gas and the path's start wasn't searched for in DFT. Beside those counts, a second search from 40 new starts, with another learned potential, offered DFT two further paths. The path that is given came from it. The lowest product was sought from poses of the whole gas, and then by 192 relaxations in another learned potential, with the fragments set down at random sites or as in like cases' products. DFT relaxed 4 of the forms that those searches gave. The times that are listed leave out those searches' runs on the potentials.", "zero_point_terms": "They are harmonic, from the vibrations of 9 atoms at and around the reacting bonds, with all the others held. DFT's are from central differences of 0.03 Å, which soften the turning of an X–H, so that a free H₂'s or HF's reads up to about 200i cm⁻¹. "}, "known_errors": ["This sort of step hasn't been checked against measurements. Where 17 saddles from the same search were set against experiments, mostly for small molecules on silicon and metals, r²SCAN+rVV10's energy from the gas was off by 0.38 eV on average (70% of their mean size), and too low in 16. These checks, and any counts of repeated searches, are from calculations in our DFT code, another code. The quickest 26 of 28 steps that were searched afresh in both codes had the same sort of outcome, though in one a search found only a part of the path. Their r²SCAN+rVV10 barriers and other energies differed by a mean 0.018 eV (under 2%), and by at most 0.05 eV but for two reaction energies (0.13 and 0.28 eV), whose searches probably found different products. The other 2 weren't compared.", "In a random 44 steps with a whole barrier, a harder search from another seed moved that by a mean 0.04 eV (3%), and lowered no highest saddle by over 0.05 eV, but in two it found only a barrier 0.3 or 0.5 eV (5 or 48%) higher. Of eight with a partial or stray path, it lowered one by 1.05 eV (75% of those barriers' mean). Of 11 with no barrier, it gave a saddle in one. ", "Energies are electronic ones, extrapolated to no smearing, with no zero-point, thermal or entropy terms and no spin–orbit coupling. They hold for this slab and coverage, and the slab's size wasn't varied for this case.", "The usual search tries only some starts, at nearby pairs of sites, so for a dissociation it can miss a much easier route, such as an attack from another side or by a farther atom."], "doubts": ["The alloy is modelled as ordered, with alternate cube planes of In and Ga, so that the two alternate along the face's chains."], "reacting_bonds": {"mechanism_searched": "One C–F bond parts. The halves were drawn towards open atoms of the surface, but are free to end anywhere, or to part further.", "site_and_mechanism": "with only F drawn to Ga", "bonds_to_break": ["F64–C61"], "pairs_that_the_search_drew_together": ["Ga55–F64"]}, "outcome": "One saddle was found on the path. The lowest product found with no other bond of the gas parted is another form of CH₂F (on 1 As) + F (on 1 Ga).", "values": [{"quantity": "barrier", "definition": "The energy of the saddle less that of the adsorbed complex. The path itself starts 0.04 eV above the latter, and no barrier between those two was calculated.", "eV": {"r²SCAN+rVV10": 0.82, "HSE06-D3(BJ)": 1.02, "rev-vdW-DF2": 0.81, "RPBE": 1.07}, "agreement": "The slab's 3 methods with dispersion span 0.21 eV, or 26% of r²SCAN+rVV10's value.", "zero_point_term_to_add_eV": {"r²SCAN+rVV10": -0.05}}, {"quantity": "saddle's energy from the gas", "definition": "The energy of the saddle less that of the reactants apart. It's negative where the saddle lies below the gas's level.", "eV": {"r²SCAN+rVV10": 0.41, "HSE06-D3(BJ)": 0.67, "rev-vdW-DF2": 0.51, "RPBE": 1.14}, "agreement": "The slab's 3 methods with dispersion agree on the sign, and span 0.26 eV, or 63% of r²SCAN+rVV10's value. RPBE, without dispersion, has the same sign as r²SCAN+rVV10.", "zero_point_term_to_add_eV": {"r²SCAN+rVV10": -0.03}}, {"quantity": "reverse barrier", "definition": "The energy of the saddle less that of the path's end.", "eV": {"r²SCAN+rVV10": 1.4, "HSE06-D3(BJ)": 1.59, "rev-vdW-DF2": 1.4, "RPBE": 1.56}, "agreement": "The slab's 3 methods with dispersion span 0.19 eV, or 14% of r²SCAN+rVV10's value.", "zero_point_term_to_add_eV": {"r²SCAN+rVV10": -0.01}}, {"quantity": "largest rise", "definition": "Each method's own largest rise from one state to a later one, between the reactants and the products, among the states that it calculated. In r²SCAN+rVV10 it's from the adsorbed complex to the saddle.", "eV": {"r²SCAN+rVV10": 0.82, "HSE06-D3(BJ)": 1.02, "rev-vdW-DF2": 0.81, "RPBE": 1.14}, "agreement": "The slab's 3 methods with dispersion span 0.21 eV, or 26% of r²SCAN+rVV10's value.", "zero_point_term_to_add_eV": {"r²SCAN+rVV10": -0.05}}, {"quantity": "adsorption energy", "definition": "The energy of the adsorbed complex less that of the reactants apart. It's negative where the gas binds, before it reacts. Only places near the reacting sites were searched.", "eV": {"r²SCAN+rVV10": -0.41, "HSE06-D3(BJ)": -0.36, "rev-vdW-DF2": -0.3, "RPBE": 0.07}, "agreement": "The slab's 3 methods with dispersion agree on the sign, and span 0.11 eV, or 27% of r²SCAN+rVV10's value. RPBE, without dispersion, has the opposite sign to r²SCAN+rVV10.", "zero_point_term_to_add_eV": {"r²SCAN+rVV10": 0.02}}, {"quantity": "reaction energy", "definition": "The energy of the path's end less that of the reactants apart. It's negative where the step releases energy. The product is the minimum in which this path ends, and may not be the lowest.", "eV": {"r²SCAN+rVV10": -0.99, "HSE06-D3(BJ)": -0.92, "rev-vdW-DF2": -0.88, "RPBE": -0.43}, "agreement": "The slab's 3 methods with dispersion agree on the sign, and span 0.11 eV, or 11% of r²SCAN+rVV10's value. RPBE, without dispersion, has the same sign as r²SCAN+rVV10.", "zero_point_term_to_add_eV": {"r²SCAN+rVV10": -0.02}}, {"quantity": "reaction energy to the lowest product found", "definition": "The energy of the same bond's splitting, to the lowest product of a separate search over sites and conformers, which a learned potential proposed and DFT relaxed. No path to that product was calculated. This case's series take this value. In it C61 is bonded to H62, H63, F65 and As49; F64 is bonded to Ga55.", "eV": {"r²SCAN+rVV10": -1.26, "HSE06-D3(BJ)": -1.17, "rev-vdW-DF2": -1.11, "RPBE": -0.62}, "agreement": "The slab's 3 methods with dispersion agree on the sign, and span 0.15 eV, or 12% of r²SCAN+rVV10's value. RPBE, without dispersion, has the same sign as r²SCAN+rVV10."}], "rate_constants": {"about": "log₁₀ of rates in s⁻¹ over one saddle at one site, by harmonic transition-state theory. Each takes its method's energies, and r²SCAN+rVV10's quantum vibrations of the atoms that the zero-point terms cover, with those under 50 cm⁻¹ raised to that. The spread is that of the methods with dispersion. It isn't the whole error, since tunnelling, other paths, anharmonic motion and the other atoms' entropy are left out. None is given where a barrier is too low for the theory, or from a molecule that the method binds by under 3kT. They haven't been checked against measurements, and aren't rates of growth or etching.", "tables": [{"of": "From the gas over the saddle. It's for a free site and an ideal gas at 1 Torr, and holds while adsorbed molecules mostly desorb again. None is given where they would mostly fill the site.", "rates": [{"celsius": 25, "log10_per_second": {"r²SCAN+rVV10": -5.7, "HSE06-D3(BJ)": -10.0, "rev-vdW-DF2": -7.5, "RPBE": -18.0}, "spread_in_decades": 4.3}, {"celsius": 250, "log10_per_second": {"r²SCAN+rVV10": -2.6, "HSE06-D3(BJ)": -5.1, "rev-vdW-DF2": -3.6, "RPBE": -9.6}, "spread_in_decades": 2.5}, {"celsius": 600, "log10_per_second": {"r²SCAN+rVV10": -0.7, "HSE06-D3(BJ)": -2.2, "rev-vdW-DF2": -1.3, "RPBE": -4.9}, "spread_in_decades": 1.5}]}, {"of": "From the adsorbed complex over the saddle. The molecule can desorb instead, so this doesn't rank gases by how readily they react.", "rates": [{"celsius": 25, "log10_per_second": {"r²SCAN+rVV10": -1.8, "HSE06-D3(BJ)": -5.3, "rev-vdW-DF2": -1.7, "RPBE": null}, "spread_in_decades": 3.6}, {"celsius": 250, "log10_per_second": {"r²SCAN+rVV10": 3.8, "HSE06-D3(BJ)": 1.8, "rev-vdW-DF2": 3.8, "RPBE": null}, "spread_in_decades": 2.0}, {"celsius": 600, "log10_per_second": {"r²SCAN+rVV10": 6.8, "HSE06-D3(BJ)": 5.7, "rev-vdW-DF2": 6.8, "RPBE": null}, "spread_in_decades": 1.1}]}, {"of": "Backwards from the path's end over the saddle. ", "rates": [{"celsius": 25, "log10_per_second": {"r²SCAN+rVV10": -11.5, "HSE06-D3(BJ)": -14.7, "rev-vdW-DF2": -11.4, "RPBE": -14.3}, "spread_in_decades": 3.3}, {"celsius": 250, "log10_per_second": {"r²SCAN+rVV10": -1.3, "HSE06-D3(BJ)": -3.1, "rev-vdW-DF2": -1.2, "RPBE": -2.8}, "spread_in_decades": 1.9}, {"celsius": 600, "log10_per_second": {"r²SCAN+rVV10": 4.2, "HSE06-D3(BJ)": 3.1, "rev-vdW-DF2": 4.2, "RPBE": 3.2}, "spread_in_decades": 1.1}]}]}, "states": {"about": "All of these are r²SCAN+rVV10's, unless a key names another method. An atom's number is its place in the cell, and a bonded neighbour is any atom within about 1.3 times the sum of the covalent radii, which at a saddle can be a mere contact. Energies count from the surface before the step, with any arriving gas far away. An imaginary wavenumber is from DFT's curvature along a direction that the optimiser's model gave, so its size is roughly a lower limit. Stiff vibrations are the harmonic ones above 1300 cm⁻¹, of the atoms around the reacting bonds alone. A slab's gap and edges are those of the whole thin slab at its k-points, surface states and underside included, so they aren't the material's own. Those points omit Γ, so they can overstate even the slab's gap, and serve only to compare states. Where a molecule has no bound empty level, its LUMO is a state of its box. The dipole is the whole cell's, and is positive where its positive end is on top. Bader's charges are from VASP's smooth valence density, in basins that critic2 found, and in tests lay up to 0.23 e from those of our DFT code (about 6% of Si's, and 10% of H's). ", "in_order": [{"state": "the surface before the step", "is": "a minimum", "bonded_neighbours_Å": {"Ga55": "As58 2.42, As46 2.43, As49 2.43"}, "bader_charges_e": {"Ga55": 0.64}, "gap_eV": {"r²SCAN+rVV10": 1.64, "HSE06-D3(BJ)": 1.97}, "band_edges_from_the_vacuum_eV": {"r²SCAN+rVV10": {"highest_filled": -5.39, "lowest_empty": -3.75}, "HSE06-D3(BJ)": {"highest_filled": -5.54, "lowest_empty": -3.56}}, "dipole_e_Å": 0.0}, {"state": "the arriving gas", "is": "a molecule of CH₂F₂", "lengths_Å": {"F64–C61": 1.36}, "stiff_vibrations_per_cm": [1437, 1518, 3028, 3103], "bonded_neighbours_Å": {"C61": "H62 1.09, H63 1.09, F64 1.36, F65 1.36", "F64": "C61 1.36"}, "bader_charges_e": {"C61": 1.16, "F64": -0.67}, "homo_lumo_gap_eV": {"r²SCAN+rVV10": 8.4, "HSE06-D3(BJ)": 9.16}}, {"state": "the adsorbed complex", "is": "a minimum off the path, the lowest that was found with the gas whole, which may lie at another site", "energy_eV": -0.41, "lengths_Å": {"F64–C61": 1.39, "F64–In52": 2.56, "C61–In52": 3.53}, "stiff_vibrations_per_cm": [1423, 1491, 3049, 3141], "bonded_neighbours_Å": {"In52": "F64 2.56, As37 2.60, As49 2.61, As60 2.61", "C61": "H63 1.09, H62 1.09, F65 1.35, F64 1.39", "F64": "C61 1.39, In52 2.56"}, "bader_charges_e": {"In52": 0.81, "C61": 1.12, "F64": -0.69, "sum over the atoms from the gas": -0.03}, "gap_eV": {"r²SCAN+rVV10": 1.64, "HSE06-D3(BJ)": 1.98}, "dipole_e_Å": 0.11, "other_bonds_since_the_reactants": "In52–F64 formed"}, {"state": "the path's start", "is": "a minimum", "energy_eV": -0.36, "lengths_Å": {"F64–C61": 1.39, "Ga55–F64": 2.43}}, {"state": "the saddle", "is": "a saddle", "energy_eV": 0.41, "lengths_Å": {"F64–C61": 1.89, "Ga55–F64": 1.93}, "imaginary_wavenumber_per_cm": 434, "stiff_vibrations_per_cm": [1448, 3085, 3282], "bonded_neighbours_Å": {"Ga55": "F64 1.93, As58 2.46, As49 2.46, As46 2.51", "C61": "H62 1.08, H63 1.08, F65 1.30", "F64": "Ga55 1.93"}, "bader_charges_e": {"Ga55": 0.93, "C61": 0.76, "F64": -0.68, "sum over the atoms from the gas": -0.24}, "gap_eV": {"r²SCAN+rVV10": 1.64, "HSE06-D3(BJ)": 1.99}, "dipole_e_Å": -0.04}, {"state": "the path's end", "is": "a minimum", "energy_eV": -0.99, "lengths_Å": {"F64–C61": 3.19, "Ga55–F64": 1.81}, "stiff_vibrations_per_cm": [1457, 3020, 3102], "bonded_neighbours_Å": {"Ga55": "F64 1.81, As58 2.46, As49 2.50, As46 2.51", "C61": "H62 1.09, H63 1.10, F65 1.38, As60 1.99", "F64": "Ga55 1.81"}, "bader_charges_e": {"Ga55": 1.04, "C61": 0.27, "F64": -0.76, "sum over the atoms from the gas": -0.93}, "gap_eV": {"r²SCAN+rVV10": 1.63, "HSE06-D3(BJ)": 2.0}, "dipole_e_Å": -0.3, "other_bonds_since_the_reactants": "As60–C61 formed"}]}, "structures": {"about": "Positions in Å of the reacting groups and the atoms that hold them, with the vacuum along +z. The minima and saddles are r²SCAN+rVV10's. The slab is periodic in its plane, so two bonded atoms may be printed a cell apart.", "the path's start": "As46 6.09 1.03 12.63; As49 9.50 2.62 14.80; Ga55 7.13 2.56 14.22; As58 6.13 4.65 15.00; As60 2.78 -0.14 14.95; C61 5.62 1.29 17.10; H62 5.27 0.28 17.33; H63 4.85 1.94 16.68; F64 6.63 1.16 16.15; F65 6.17 1.86 18.19", "the saddle": "As46 6.11 1.08 12.71; As49 9.54 2.68 14.83; Ga55 7.10 2.54 14.48; As58 6.14 4.74 15.00; As60 2.71 -0.23 14.87; C61 4.84 0.94 16.05; H62 5.25 0.06 15.58; H63 4.49 1.83 15.56; F64 6.60 1.62 16.11; F65 4.61 0.86 17.33", "the path's end": "As46 6.12 1.08 12.66; As49 9.47 2.71 14.86; Ga55 7.00 2.44 14.57; As58 6.13 4.70 15.03; As60 2.60 -0.36 14.59; C61 3.41 0.54 16.17; H62 4.50 0.48 16.11; H63 3.09 1.58 16.18; F64 6.49 1.35 15.93; F65 2.97 -0.08 17.32"}, "run_times": ["search for the step's paths with the learned potential PET-MAD and D3(BJ) (65 atoms): 876 s on 16 vCPUs (Intel Xeon).", "starts for a second search with the learned potential PET-MAD and D3(BJ) (65 atoms): 185 s on 8 vCPUs (AMD EPYC).", "searches for saddles and their ends with a learned potential, and not DFT (65 atoms): 58 s on one shared H100.", "single points on a second search's paths with the learned potential PET-MAD and D3(BJ) (65 atoms): 25 s on 4 vCPUs (Intel Xeon).", "r²SCAN+rVV10 relaxation in VASP, with the learned potential PET-MAD choosing the steps, 8 runs (60 to 65 atoms): 646 to 1,870 s each on 32 vCPUs (AMD EPYC, Intel Xeon).", "r²SCAN+rVV10 single point in VASP, after a rough start in RPBE, 11 runs (60 to 65 atoms): 1,390 to 2,591 s each on 32 vCPUs (AMD EPYC, Intel Xeon).", "r²SCAN+rVV10 relaxation of a molecule in VASP, with the learned potential PET-MAD choosing the steps (5 atoms): 182 s on 8 vCPUs (AMD EPYC).", "r²SCAN+rVV10 single point of a molecule in VASP, after a rough start in RPBE (5 atoms): 83 s on 8 vCPUs (Intel Xeon).", "r²SCAN+rVV10 search for saddles and their ends in VASP, with the learned potential PET-MAD choosing the steps (65 atoms): 12,369 s on 32 vCPUs (AMD EPYC).", "rev-vdW-DF2 single point in VASP, after a rough start in RPBE, 5 runs (60 to 65 atoms): 715 to 1,393 s each on 32 vCPUs (AMD EPYC, Intel Xeon).", "RPBE single point in VASP, after a rough start in RPBE, 5 runs (60 to 65 atoms): 586 to 1,973 s each on 32 vCPUs (AMD EPYC, Intel Xeon).", "HSE06-D3(BJ) single point in VASP, after a rough start in RPBE, 5 runs (60 to 65 atoms): 7,877 to 11,237 s each on 32 vCPUs (AMD EPYC, Intel Xeon).", "rev-vdW-DF2 single point of a molecule in VASP, after a rough start in RPBE (5 atoms): 37 s on 8 vCPUs (AMD EPYC).", "RPBE single point of a molecule in VASP, after a rough start in RPBE (5 atoms): 20 s on 8 vCPUs (AMD EPYC).", "HSE06-D3(BJ) single point of a molecule in VASP, after a rough start in RPBE (5 atoms): 31 s on 8 vCPUs (AMD EPYC).", "r²SCAN+rVV10 force constants by finite differences in VASP, 4 runs (60 to 65 atoms): 3,312 to 15,761 s each on 32 vCPUs (AMD EPYC, Intel Xeon).", "r²SCAN+rVV10 force constants by finite differences in VASP (5 atoms): 788 s on 8 vCPUs (AMD EPYC)."]}